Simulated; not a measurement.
{"formula": "TiVMnCo", "space_group": "P4mm", "property": "optical response and colour of a metal", "method": {"name": "r²SCAN", "program": "dft", "known_error": "In our tests on 21 metals, its reflectance near 633 nm missed the measured one by 4 percentage points in the median, but by 19 to 28 in copper, TiN and AuAl₂, and in an earlier test by 38 in VN."}, "notes": ["The spectrum is that of independent particles, without local fields or spin–orbit coupling. The free electrons' damping isn't calculated, but taken as 0.1 eV. The transitions between bands are smeared by 0.1 eV, and their lifetimes, which would smooth peaks and dips, are left out.", "A reflectance is a flat surface's at normal incidence, and the colour is that of its mirror reflection in daylight. They and ε are means over polarisations. The film is free-standing and has that mean ε, and the sunlight is AM1.5G. The sphere is far smaller than the wavelength, and a value for a range is a mean over photon energy.", "These are the figures of the magnetic order that is given, and can change much with that order. The plasma energy and colour can be far off if the moments are false.", "The lowest plasmon is taken as the first energy at which ε₁ rises through zero with an ε₂ under 2, or under 5 if that zero is sharp. The strongest peak of energy loss can lie far higher. Over 8 eV ε₁ often grazes zero, so the plasmon can be many eV wide, and another zero could have counted. Its energy hasn't been tested against measurement.", "The remaining notes are on the crystal's structure and ground state.", "r²SCAN puts the magnetic metals Cr, Fe and Co too low in energy beside many of their compounds, so one that has been made can seem unstable, most of all where that element is among its competing phases.", "r²SCAN can give a metal moments that are too large, or that the real one lacks, and can choose the wrong order."], "structure": {"cell": {"a": 2.925, "c": 5.809}, "sites": [["Ti", "1a", 0, 0, 0], ["V", "1a", 0, 0, 0.4907], ["Mn", "1b", 0.5, 0.5, 0.2612], ["Co", "1b", 0.5, 0.5, 0.7416]], "relaxed_in": "r²SCAN", "starting_structure": "a calculated one from the Alexandria database"}, "values": {"unscreened_plasma_energy_of_free_electrons_eV": 3.67, "least_unscreened_plasma_energy_over_polarisations_eV": 3.6, "polarisation_of_plasmon_and_onset": "none, as they are those of the mean ε", "lowest_plasmon_eV": 10.6, "interband_onset_eV": null, "reflectance_percent": {"450 nm": 60, "550 nm": 60, "633 nm": 60, "650 nm": 59}, "permittivity_at_633_nm": {"ε1": 18, "ε2": 38}, "interband_ε2": {"0.5 eV": 37, "0.75 eV": 26, "1 eV": 20, "1.25 eV": 20, "1.5 eV": 27, "2 eV": 38, "3 eV": 31, "5 eV": 9.9}, "colour_CIELAB": {"L*": 82, "a*": -1, "b*": 0, "C*": 1}, "sunlight_absorbed_by_an_opaque_piece_percent": 42, "daylight_through_a_10_nm_film_percent": 10, "width_of_hyperbolic_range_eV": 0.0, "absorption_of_a_small_sphere_in_water_um2_per_um3": {"400 to 700 nm": 7.0, "700 to 1350 nm": 3.0}, "mean_interband_ε2_from_800_to_2500_nm": 24}, "ground_state": {"method": "r²SCAN", "program": "dft", "energy_above_hull_meV_per_atom": 112, "magnetic_order": "ferrimagnetic"}, "notes_on_the_results": {"notes": ["The free electrons' plasma energy is 3.67 eV (3.6 across c and 3.8 along c). The mean ε₁ first rises through zero at 0.77 eV, but with an ε₂ of 29 that is too damped to count as a plasmon. The lowest zero that is sharp, or has little loss, is the plasmon at 10.60 eV.", "Up to 8 eV, the mean ε₂ of the transitions between bands has a local peak of 38 at 2.1 eV. It is already over 1 at 0.3 eV, the lowest energy that is looked at, so no onset is given. A clear window, in which it stays under 1 just above the plasmon, is looked for only where the plasmon lies under 5 eV.", "Between 0.5 and 5 eV, a small sphere of it in water absorbs with its most prominent peak at 0.96 eV, where its cross-section for each volume is 3.7 μm² per μm³ and ε is 5.4 + 20i for the polarisation that absorbs most. By 5 eV that cross-section has risen further, to 38. The sphere's plasmon needs ε₁ near −3.5 and a small ε₂.", "From 2.72 eV to 2.98 eV, ε₁ is negative for one polarisation and positive for another, and that is the widest of several such stretches. But to count as hyperbolic it has to be larger in size than ε₂ in both, and no such range is 0.05 eV wide. Within that stretch it comes nearest at 2.88 eV, where ε is 2.1 + 32i across c and −0.46 + 29i along c."]}, "run_times": {"this_property": ["r²SCAN single point with independent-particle optics (4 atoms, 4,096 k-points, 67 bands, k·p interpolation between the k-points, spin-polarised): 2.6 min on 4 vCPUs (AMD EPYC)."]}}